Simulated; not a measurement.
{"formula": "GaN", "space_group": "P6_3mc", "property": "a dopant's or impurity's charge states, levels and formation energy", "of": {"defect": "interstitial Na"}, "series": ["Guests between the atoms in GaN (P6_3mc)", "Na between the atoms in different crystals"], "results": {"r²SCAN": {"method": {"name": "r²SCAN supercell at one k-point, searched from several starting structures in PBEsol, corrected for its size, and set against HSE06's band edges, with the energies of the states that are stable or nearly so from a larger supercell of 140 atoms", "program": "VASP 6.6.1 for the supercells and the alignment of the band edges, and our DFT code for the host's permittivities, gap in HSE06 and competing phases, with our own scripts for the search, the relaxations and the size correction", "known_error": "As it's run here, against 10 measured levels of interstitials (all in Si or Ge), this method was 0.08 eV off on average, or 7% of the gap (18% at worst), where guessing mid-gap is 27% off. Any that it didn't find in the gap (2) count as at its edge. That passed our mark. The tests of the method as it's run here weren't blind: the calculation, and our rules for which values count, were refined after results on those cases had been seen, though nothing was fitted to them. Formation energies were checked only for 8 interstitial 3d metals in Si, and were 0.43 eV (16%) from measured ones on average, and mostly too low.", "formation_energies": "They are VASP's, all raised by 0.02 eV, which is our DFT code's difference from it on single points at a charge of +1, each with its own elements. That is because VASP's PAW files here are lighter."}, "values": {"host_band_gap_in_HSE06_eV": 3.21, "stable_charges": [1, 0], "transition_levels": [{"charges": "+1/0", "rests_on": "a hydrogen-like model with r²SCAN's band mass", "above_valence_band_eV": 3.19, "below_conduction_band_eV": 0.03, "kind": "shallow donor"}], "formation_energy_with_fermi_level_at_valence_band_top_eV": {"+1": 1.39, "0": 4.58}, "formation_energy_with_fermi_level_in_mid_gap_eV": 3.0, "growth_for_these_energies": {"favours_the_defect": "most", "chemical_potentials_from_elements_at_0_K_eV": {"Na": -0.15}, "in_equilibrium_with": ["N₂ gas at 1000 K and 1 bar", "solid Na₇Ga₁₃"]}}, "bader_charges": {"method": "Bader's partition of r²SCAN's density in our DFT code, on VASP's structures and spins, in units of e. They are usually much smaller than formal charges.", "by_the_cell's_charge": {"+1": {"guest": 0.79, "nearest_neighbours": [{"element": "Ga", "count": 6, "mean_charge": 1.63, "in_the_perfect_crystal": 1.67}, {"element": "N", "count": 6, "mean_charge": -1.67, "in_the_perfect_crystal": -1.67}]}}}, "second_code": {"method": "Our DFT code repeated the stable states in r²SCAN as single points on VASP's structures and spins, with its own PAW files and its own energies of the elements. It then searched each for a lower electronic state, with the spin free and the atoms held. The structures, the band edges, any change in a larger supercell and any hydrogen-like estimate are taken from the first calculation, so those aren't checked.", "formation_energy_from_the_elements_in_mid_gap": {"VASP_eV": 2.82, "dft_eV": 2.85, "difference_as_percent": 0.7}, "search_by_charge": {"+1": "It found no state more than 0.05 eV lower."}}}, "HSE06": {"method": {"name": "HSE06 supercell at one k-point, with the atoms relaxed from where r²SCAN left them after a search in PBEsol, and corrected for its size, with r²SCAN's changes of energy in a larger supercell of 140 atoms", "program": "Our DFT code, after the semilocal runs in VASP 6.6.1, with our own scripts for the search, the relaxations and the size correction", "known_error": "As it's run here, against 9 measured levels of interstitials (all in Si or Ge), this method was 0.13 eV off on average, or 12% of the gap (28% at worst), where guessing mid-gap is 26% off. Any that it didn't find in the gap (2) count as at its edge. That missed our pass mark, since it lacked over a fifth of the levels. It gave no value for 1 more. The tests of the method as it's run here weren't blind: the calculation, and our rules for which values count, were refined after results on those cases had been seen, though nothing was fitted to them."}, "values": {"host_band_gap_eV": 3.21, "stable_charges": [1, 0], "transition_levels": [{"charges": "+1/0", "rests_on": "a hydrogen-like model with r²SCAN's band mass", "above_valence_band_eV": 3.19, "below_conduction_band_eV": 0.03, "kind": "shallow donor"}]}}, "DD-RSH-CAM": {"method": {"name": "DD-RSH-CAM supercell at one k-point, with the atoms relaxed from where r²SCAN left them after a search in PBEsol, and corrected for its size, with r²SCAN's changes of energy in a larger supercell of 140 atoms", "program": "Our DFT code, after the semilocal runs in VASP 6.6.1, with our own scripts for the search, the relaxations and the size correction", "known_error": "As it's run here, against 9 measured levels of interstitials (all in Si or Ge), this method was 0.23 eV off on average, or 20% of the gap (54% at worst), and mostly too high, where guessing mid-gap is 26% off. Any that it didn't find in the gap (2) count as at its edge. That missed our pass mark, since it lacked over a fifth of the levels. It gave no value for 1 more. The tests of the method as it's run here weren't blind: the calculation, and our rules for which values count, were refined after results on those cases had been seen, though nothing was fitted to them."}, "values": {"host_band_gap_eV": 3.63, "stable_charges": [1, 0], "transition_levels": [{"charges": "+1/0", "rests_on": "a hydrogen-like model with r²SCAN's band mass", "above_valence_band_eV": 3.61, "below_conduction_band_eV": 0.03, "kind": "shallow donor"}]}}}, "agreement": "The functionals r²SCAN, HSE06 and DD-RSH-CAM agree that this defect can turn positive (a donor level), and that it is stable at a charge of +1 and 0. A level counts here however deep it is, and needn't dope the crystal. The one level that can be compared is (+1/0): r²SCAN, HSE06 and DD-RSH-CAM make it shallow by the same hydrogen-like model, and differ by under 1% of the gap. These results aren't independent: the hybrids start from r²SCAN's structures and spins, or from each other's, and try no other charge, and r²SCAN takes HSE06's band edges.", "formation_energy_from_the_elements_in_mid_gap": {"about": "The guest comes from its element at 0 K, and any atom that it replaces returns to its own, so no compound limits their chemical potentials. The Fermi level is in the middle of HSE06's gap, and each method has its own lowest charge there. The elements have r²SCAN's structures and magnetic orders in each method, but for weak moments and moves worth under 0.05 eV, and any change that r²SCAN found in a larger supercell is added in each. Unless it's noted otherwise, the r²SCAN and rev-vdW-DF2 values are VASP's, shifted by our DFT code's difference from it on single points in r²SCAN. The HSE06 value comes from the same code and supercells as its levels, with no dispersion forces. The rev-vdW-DF2 value comes from single points in VASP on r²SCAN's structures and spins, at each charge within 0.5 eV of the lowest in r²SCAN. HSE06's and rev-vdW-DF2's formation energies haven't been checked against measurements.", "r²SCAN": {"program": "VASP, shifted towards our DFT code", "charge": 1, "energy_eV": 2.85}, "HSE06": {"program": "our DFT code", "charge": 1, "energy_eV": 3.09, "by_charge_with_fermi_level_at_valence_band_top_eV": {"+1": 1.48}}, "rev-vdW-DF2": {"program": "VASP, shifted towards our DFT code", "charge": 1, "energy_eV": 3.02}, "agreement": {"on_the_sign": "they agree", "spread_eV": 0.24, "spread_as_percent_of_the_mean_size": 8}}, "explaining_quantities": {"about": "These are for the first supercell, and the charges that came out stable, except those whose energy is only an estimate. Each functional relaxes from the last one's structure, and stops once it's predicted to gain under 8 meV more (16 in r²SCAN, after its first step), so distances may be a few hundredths of an Å off its own minimum, or still the last one's. One k-point can split bonds that should be equal, by as much as 6% for a soft centre in a narrow gap, and so a splitting of that size doesn't show a real distortion. A guest's move off its site may be false too. Orbitals are Kohn–Sham ones at the supercell's one k-point, which misses the band edges, and count from that functional's own valence-band top with no correction for the cell's charge, so they aren't transition levels. The nearest atoms needn't all be bonded.", "host_band_edges_on_r²SCAN's_structure_with_the_mean_potentials_aligned": {"r²SCAN": {"valence_band_top_eV": 0.0, "conduction_band_bottom_eV": 2.33}, "HSE06": {"valence_band_top_eV": -0.56, "conduction_band_bottom_eV": 2.65}}, "host_static_permittivity_in_r²SCAN_principal_values": [9.6, 9.6, 10.6], "r²SCAN": {"moments_and_shares": "within VASP's atomic spheres", "by_charge": {"+1": {"nearest_atoms_Å": {"N": [2.12, 2.13, 2.13, 2.4, 2.4, 2.4], "Ga": [2.26, 2.26, 2.26, 2.56, 2.56, 2.56]}, "largest_move_of_a_host_atom_Å": 0.2, "the_cell's_moment_μB": 0, "highest_filled_orbital": {"eV": -0.2, "percent_on_the_guest": 0}, "lowest_empty_orbital": {"eV": 3.27, "percent_on_the_guest": 0}}}}, "HSE06": {"moments_and_shares": "Hirshfeld's and Voronoi's, in our DFT code", "by_charge": {"+1": {"nearest_atoms_Å": {"N": [2.12, 2.12, 2.12, 2.4, 2.4, 2.4], "Ga": [2.26, 2.26, 2.26, 2.55, 2.56, 2.56]}, "largest_move_of_a_host_atom_Å": 0.2, "the_cell's_moment_μB": 0, "highest_filled_orbital": {"eV": -0.25, "percent_on_the_guest": 0}, "lowest_empty_orbital": {"eV": 4.17, "percent_on_the_guest": 0}}}}, "DD-RSH-CAM": {"moments_and_shares": "Hirshfeld's and Voronoi's, in our DFT code", "by_charge": {"+1": {"nearest_atoms_Å": {"N": [2.12, 2.12, 2.12, 2.4, 2.4, 2.4], "Ga": [2.25, 2.26, 2.26, 2.56, 2.56, 2.56]}, "largest_move_of_a_host_atom_Å": 0.2, "the_cell's_moment_μB": 0, "highest_filled_orbital": {"eV": -0.27, "percent_on_the_guest": 0}, "lowest_empty_orbital": {"eV": 4.69, "percent_on_the_guest": 0}}}}}, "structure": {"host": {"relaxed_in": "r²SCAN", "relaxed_by": "our DFT code", "cell": {"a": 3.184, "c": 5.184}, "sites": [["Ga", "2b", "1/3", "2/3", 0], ["N", "2b", "1/3", "2/3", 0.3768]], "starting_structure": "a calculated one from the Materials Project"}, "defect_in_r²SCAN": {"supercell_vectors_Å": [[9.552, 0.0, 0.0], [4.776, 8.272, 0.0], [0.0, 0.0, 10.369]], "the_16_nearest_atoms_from_the_guest_by_charge_Å": {"+1": [["N", -1.62, 0.94, 1.01], ["N", 1.62, 0.93, 1.01], ["N", 0.0, -1.87, 1.01], ["Ga", 1.74, 1.0, -1.03], ["Ga", -1.74, 1.0, -1.03], ["Ga", 0.0, -2.01, -1.03], ["N", 0.0, 1.82, -1.56], ["N", -1.58, -0.91, -1.56], ["N", 1.58, -0.91, -1.56], ["Ga", -1.64, -0.95, 1.71], ["Ga", 0.0, 1.9, 1.71], ["Ga", 1.65, -0.95, 1.71], ["Ga", 0.0, 3.68, -0.94], ["Ga", -3.19, -1.84, -0.94], ["Ga", 3.19, -1.84, -0.94], ["N", -3.19, -1.84, 1.01]]}}}, "notes": {"on all the methods": ["Charges from +1 to −1 were calculated, in a supercell of 72 atoms whose images lie 9.6 Å apart. There, at one mean-value k-point, away from Γ, VASP relaxed twelve defect structures with PBEsol, and then, with r²SCAN, the best at each charge that the defect held. A relaxation stops, often at its first step in the second functional, once it is predicted to gain under 4 meV more in the first or 8 meV in the second (16 after its first step), and that gain is counted. One that runs out of steps may have up to 50 meV left. The size correction (after Kumagai and Oba) uses a static permittivity of 9.6 to 10.6 by axis. Of the structures in PBEsol, 4 began from random places, at a charge of +1. Where PBEsol left other forms near the best there, the lowest few were relaxed in r²SCAN too. That stage found no clearly lower state that is counted.", "Only its likeliest places and some random ones were calculated, so a lower one may have been missed.", "A guest that takes a host atom's site, and leaves that atom between the others, can count as this defect too, but the search often misses such forms. The values aren't compared with those of the two as separate defects, which may cost less.", "Only the nearest neighbours are listed, so longer bonds may be left out.", "Every value leaves out spin–orbit coupling, which in r²SCAN hardly changes the host's gap.", "The host was relaxed with its symmetry kept. On a coarser k-mesh that both codes took, VASP's gap with the supercell's PAW files differs from our DFT code's in HSE06 by −0.009 eV (−0.3%), and in DD-RSH-CAM by −0.003 eV (−0.1%).", "DD-RSH-CAM's share of exact exchange comes from the electronic permittivity in r²SCAN, and wasn't made self-consistent. Fitted to the screening in the random-phase approximation on r²SCAN's bands, its inverse range is 1.44 Å⁻¹.", "The search can still miss a lower structure. In 91 settled defects of a random sample, twelve further random starting structures at each charge that they held lowered the least energy at some Fermi level by over 0.1 eV in 11, in r²SCAN's first supercell. The median of those falls was 0.4 eV (17% of the gap), and the largest 1.9 eV. Counting unstable charges too, 27 of 424 states fell by over 0.1 eV. This record's values include no such further random structures.", "To scale any error here, 0.1 eV is 3.1% of this crystal's gap in HSE06. The tests and other runs of ours that the methods' notes cite mostly used earlier builds of the programs."], "on r²SCAN": ["Aligned by the mean electrostatic potential, HSE06's valence-band top lies 0.56 eV below r²SCAN's, and its conduction-band bottom 0.32 eV above r²SCAN's, whose gap is 2.33 eV with the supercell's settings. Unless it is said below, a deep level stays put while those edges move, so its depth changes by that edge's shift.", "With r²SCAN, VASP also relaxed the states that are stable or nearly so in a larger supercell, of 140 atoms whose images lie 12.2 Å apart, and corrected them likewise. That changed their energies by −0.08 eV at +1. The results include those changes, while the structures are the first cell's. Any other charge takes the change of the nearest one that was repeated. Counting from the valence-band top, the first cell alone gave (+1/0) shallow, about 0.026 eV from the conduction-band bottom by a hydrogen-like model.", "The level (+1/0) is shallow: no deeper state of its electron was found by a search that began in PBEsol, and a hydrogen-like model with a calculated band mass of 0.19 free-electron masses binds it by roughly 0.026 eV.", "At a charge of +1, it has 6 N at 2.12 to 2.40 Å and 6 Ga at 2.26 to 2.56 Å.", "From its element at 0 K, whatever else that would form, it costs 0.15 eV less.", "N₂ is taken as no richer than at 1000 K and 1 bar, and all else is at 0 K.", "HSE06 often makes so wide a gap too narrow, by a few tenths of an eV or, in the widest, by over 2 eV, so levels may lie further from one edge or both than is given, and one just inside the true gap may be missed. The edges' error also passes into the formation energies of charged states, and of those with a shallow or localised carrier.", "The chemical potentials rest on energies at 0 K in r²SCAN, by our DFT code, of the elements, the host and any competing phases, each relaxed within its symmetry and searched for lower magnetic states in small cells. Those phases were picked from lists of known and predicted crystals by earlier calculations and learned potentials' estimates, so one may have been missed. Unmeasured cells that seem to be only the host with a little of the guest weren't counted."], "on HSE06": ["Our DFT code then relaxed the perfect cell and two of the defect's structures in HSE06, on the same lattice. The perfect cell's atoms hardly moved. The valence-band top and the gap of 3.21 eV are HSE06's by our DFT code for the crystal's own cell, whose atoms were relaxed likewise, but on a k-mesh and with its symmetry kept. That hardly changed the gap.", "At each structure's end our DFT code searched for a lower electronic state, with the net spin free. The atoms were held in that search, so it can miss a state that is lower only once they have moved. For the states that count it found none more than 0.03 eV lower.", "With r²SCAN, VASP also relaxed the states that are stable or nearly so in a larger supercell, of 140 atoms whose images lie 12.2 Å apart, and corrected them likewise. That changed their energies by −0.08 eV at +1. HSE06 wasn't run in that cell, and its energies at those charges are given the same changes. Any other charge takes the change of the nearest one that was repeated.", "As the Fermi level rises through the gap, the defect's charge goes from +1 to 0. (+1/0) is shallow: no deeper state of its electron was found, and a hydrogen-like model with a calculated band mass of 0.19 free-electron masses binds it by roughly 0.026 eV. No negative state was found to be stable in the gap.", "Counting from the valence-band top, the study from r²SCAN's energies, in the same gap, has (+1/0) shallow, about 0.026 eV from the conduction-band bottom by a hydrogen-like model.", "At a charge of +1, it has 6 N at 2.12 to 2.40 Å and 6 Ga at 2.26 to 2.56 Å.", "In HSE06 some of the charge is in a band at a charge of 0, so that state is left out.", "The defect's own relaxation in HSE06 gained 0.00 eV at +1.", "These further numbers aren't settled. A state at a charge of 0 isn't counted, since some of the charge is in a band. If it is counted, then by HSE06's own states, at +1 and 0, (+1/0) lies 0.65 eV inside the conduction band. The energy of so spread an electron depends on the cell. At its one k-point, the perfect crystal's lowest empty level lies 1.03 eV above the conduction-band bottom, and the electron gains up to 0.16 eV by exchange with itself.", "A shallow level's depth isn't the hybrid's own, since the model takes the mass and permittivity that the study in r²SCAN used. HSE06 often makes so wide a gap too narrow, by a few tenths of an eV or, in the widest, by over 2 eV, so levels may lie further from one edge or both than is given, and one just inside the true gap may be missed."], "on DD-RSH-CAM": ["Our DFT code then relaxed the perfect cell and two of the defect's structures in DD-RSH-CAM, on the same lattice. The perfect cell's atoms hardly moved. The valence-band top and the gap of 3.63 eV are DD-RSH-CAM's by our DFT code for the crystal's own cell, whose atoms were relaxed likewise, but on a k-mesh and with its symmetry kept. That hardly changed the gap. DD-RSH-CAM's share of exact exchange falls from 100% at short range to 18% at long range, which is the inverse of the crystal's electronic permittivity, and is half way between at 0.3 Å.", "At each structure's end our DFT code searched for a lower electronic state, with the net spin free. The atoms were held in that search, so it can miss a state that is lower only once they have moved. For the states that count it found none more than 0.03 eV lower.", "With r²SCAN, VASP also relaxed the states that are stable or nearly so in a larger supercell, of 140 atoms whose images lie 12.2 Å apart, and corrected them likewise. That changed their energies by −0.08 eV at +1. DD-RSH-CAM wasn't run in that cell, and its energies at those charges are given the same changes. Any other charge takes the change of the nearest one that was repeated.", "As the Fermi level rises through the gap, the defect's charge goes from +1 to 0. (+1/0) is shallow: no deeper state of its electron was found, and a hydrogen-like model with a calculated band mass of 0.19 free-electron masses binds it by roughly 0.026 eV. No negative state was found to be stable in the gap.", "Counting from the valence-band top, the study from r²SCAN's energies, in HSE06's gap of 3.2 eV, has (+1/0) shallow, about 0.026 eV from the conduction-band bottom by a hydrogen-like model.", "At a charge of +1, it has 6 N at 2.12 to 2.40 Å and 6 Ga at 2.25 to 2.56 Å.", "In DD-RSH-CAM some of the charge is in a band at a charge of 0, so that state is left out.", "The defect's own relaxation in DD-RSH-CAM gained 0.01 eV at +1.", "These further numbers aren't settled. A state at a charge of 0 isn't counted, since some of the charge is in a band. If it is counted, then by DD-RSH-CAM's own states, at +1 and 0, (+1/0) lies 0.54 eV inside the conduction band. The energy of so spread an electron depends on the cell. At its one k-point, the perfect crystal's lowest empty level lies 1.14 eV above the conduction-band bottom, and the electron gains up to 0.35 eV by exchange with itself.", "A shallow level's depth isn't the hybrid's own, since the model takes the mass and permittivity that the study in r²SCAN used."]}, "run_times": ["HSE06 single point, with a search for lower states, in our DFT code (72 atoms): 16 s on one H200.", "HSE06 relaxation, with a search for lower states, in our DFT code, 3 runs (72 to 73 atoms): 14 to 30 s each on one H200.", "HSE06 band edges of the host in our DFT code (4 atoms): 6 s on 16 vCPUs (AMD EPYC).", "HSE06 relaxation of the host's own cell in our DFT code (4 atoms): 14 s on 8 vCPUs (Intel Xeon).", "HSE06 band edges of the host in our DFT code (4 atoms): 13 s on 8 vCPUs (AMD EPYC).", "DD-RSH-CAM single point, with a search for lower states, in our DFT code (72 atoms): 29 s on one H200.", "DD-RSH-CAM relaxation, with a search for lower states, in our DFT code, 3 runs (72 to 73 atoms): 16 to 27 s each on one H200.", "DD-RSH-CAM band edges of the host in our DFT code (4 atoms): 7 s on 16 vCPUs (AMD EPYC).", "DD-RSH-CAM relaxation of the host's own cell in our DFT code (4 atoms): 15 s on 8 vCPUs (AMD EPYC).", "DD-RSH-CAM band edges of the host in our DFT code (4 atoms): 21 s on 8 vCPUs (Intel Xeon).", "HSE06 single point of a reference in our DFT code (1 atoms): 16 s on 8 vCPUs (AMD EPYC).", "r²SCAN single point, with a search for lower states, in our DFT code, 2 runs (72 to 73 atoms): 54 to 63 s each on 8 vCPUs (AMD EPYC).", "r²SCAN single point of a reference in our DFT code (1 atoms): 2 s on 8 vCPUs (AMD EPYC)."]}